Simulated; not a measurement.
{"material": "amorphous Si₉₅Mg₅ oxynitride with 13% N", "nominal_atomic_percent": {"Mg": 1.77, "N": 8.41, "O": 56.27, "Si": 33.56}, "how_its_cells_were_made": "The learned potential PET-MAD-S 1.6 cooled 6 melts of about 99 atoms (starting temperature 4000 to 4500 K) at 89 to 99 K/ps, with its pressure corrected to DFT's, to 45% of their starting temperature, and then to 300 K in a few ps. VASP, in r²SCAN+rVV10 without spin, then relaxed each glass's atoms and volume at 0 K. Springs kept the hot anions from pairing. So fast a quench leaves more disorder than a real glass has, and the composition may really crystallise or unmix.", "cell": "Number 4 of 6. One cell's values scatter about the glass's.", "atoms_in_the_cell": {"Mg": 2, "N": 8, "O": 54, "Si": 32}, "structure": {"method": "A learned potential's quench, last relaxed in r²SCAN+rVV10 by our DFT code.", "cubic_cell_side_angstrom": 10.974, "positions_angstrom": {"Mg": [[6.89, 4.38, 9.81], [2.32, 8.0, 7.61]], "N": [[0.53, 6.68, 4.4], [0.38, 3.47, 0.61], [4.14, 8.21, 0.77], [4.92, 4.32, 10.22], [7.0, 0.93, 6.99], [3.08, 3.42, 0.7], [9.3, 8.34, 5.95], [7.88, 2.93, 8.79]], "O": [[6.58, 4.33, 3.75], [0.84, 2.21, 6.36], [2.03, 4.7, 9.52], [5.86, 10.15, 5.23], [4.13, 7.89, 7.14], [7.67, 0.3, 9.56], [9.13, 1.98, 0.02], [2.43, 8.25, 9.44], [3.26, 2.97, 7.11], [0.57, 0.95, 10.65], [9.89, 9.15, 1.3], [1.78, 2.3, 2.76], [9.1, 2.53, 6.37], [2.32, 4.97, 5.71], [6.79, 7.07, 6.77], [5.17, 7.6, 4.81], [5.56, 3.15, 1.7], [10.55, 1.14, 2.07], [9.93, 0.89, 8.64], [5.37, 10.59, 8.8], [9.0, 7.04, 8.2], [5.42, 9.31, 2.83], [8.3, 6.34, 10.5], [6.77, 7.82, 1.07], [6.72, 3.54, 6.29], [10.7, 4.54, 5.95], [8.4, 10.89, 4.99], [4.44, 3.44, 4.89], [1.18, 9.21, 5.82], [1.09, 0.15, 4.05], [0.39, 7.08, 1.67], [7.54, 9.32, 7.78], [0.26, 2.97, 8.94], [3.45, 10.5, 10.56], [4.88, 5.8, 2.22], [2.89, 6.04, 0.44], [3.36, 9.6, 4.39], [6.45, 1.7, 4.45], [7.16, 5.1, 1.27], [0.69, 6.96, 6.76], [4.72, 5.41, 6.53], [2.73, 7.11, 2.84], [10.55, 2.45, 4.22], [8.9, 6.85, 2.17], [1.81, 0.95, 8.34], [5.92, 10.23, 0.42], [1.52, 9.19, 0.67], [10.46, 5.29, 9.6], [8.02, 8.92, 3.39], [10.33, 8.93, 3.87], [5.04, 1.59, 10.61], [10.57, 7.83, 10.2], [2.78, 0.49, 6.04], [1.5, 4.85, 2.66]], "Si": [[0.04, 8.0, 5.45], [4.67, 2.99, 0.33], [5.18, 7.01, 6.36], [2.11, 10.36, 5.05], [0.19, 8.34, 0.64], [7.68, 2.54, 7.17], [2.89, 8.99, 10.75], [2.24, 1.71, 6.96], [6.06, 3.24, 4.84], [7.76, 6.58, 1.05], [4.93, 9.14, 4.34], [3.73, 6.78, 1.6], [4.96, 0.02, 10.32], [0.86, 5.65, 5.73], [0.44, 1.36, 9.09], [10.51, 2.94, 5.76], [0.56, 4.15, 9.97], [5.58, 8.93, 1.28], [8.11, 7.93, 7.18], [3.3, 4.73, 10.54], [5.97, 4.6, 2.28], [8.66, 1.58, 9.49], [10.62, 1.89, 0.64], [3.7, 4.22, 6.11], [6.87, 0.43, 5.37], [1.73, 3.54, 1.71], [6.89, 10.74, 8.25], [0.52, 1.48, 3.34], [9.64, 6.66, 9.61], [8.87, 9.4, 4.7], [1.26, 6.43, 2.88], [9.32, 8.37, 2.57]]}}, "density": {"method": "The volume that VASP's r²SCAN+rVV10 gave after the learned potential's quench.", "known_error": "It was 4% from the measured density (root mean square) in 45 oxide glasses and dense films.", "g_per_cm3": 2.42}, "thermal_conductivity": {"method": "Calculated by the harmonic theory of Allen and Feldman, in r²SCAN+rVV10 without spin, by our plane-wave PAW DFT code. That relaxed the cell's atoms again at its volume, to 0.003 eV/Å, and found its force constants by perturbation theory, at 500 eV and Γ. They were interpolated to 4×4×4 wavevectors, with the long-ranged forces of the Born charges. A mode's diffusivity sums its couplings to the others by the heat flux, and we gave that sum's delta function a Gaussian's standard deviation of 1.6 meV, which is four spacings of the lower half of the modes. The modes have Bose–Einstein statistics, and the structure is frozen at every temperature. Anharmonicity, the long free paths of sound waves, any electrons' heat and a film's interfaces are left out.", "known_error": "It usually reads low, and it failed its check on films. For about 55 bulk oxide glasses at room temperature, it gave a median 0.8 of the measured value, and 0.65 to 1.1 for eight in ten. About a quarter of those were measured as diffusivities, which we multiplied by our own heat capacities. For 19 oxide and nitride films the median was 0.8 too, but that range was 0.5 to 1.6, and it predicted the changes between one laboratory's films no better than assuming none. In–Zn and In–Ga–Zn oxides read 0.45 to 0.75, and no oxide of Hf or Zr could be checked. Other temperatures are nearly unchecked, and the cold values can be much lower still, as Si₃N₄'s was at 100 K.", "at_300_k_w_per_m_k": 0.947, "along_x_y_and_z_at_300_k_w_per_m_k": [1.01, 0.948, 0.886], "by_temperature_w_per_m_k": {"100 K": 0.446, "150 K": 0.638, "200 K": 0.774, "250 K": 0.872, "300 K": 0.947, "400 K": 1.05, "500 K": 1.12, "600 K": 1.16}}, "dielectric_response": {"method": "Perturbation theory in r²SCAN+rVV10 by our DFT code, on a shifted 2×2×2 mesh, with the ions' part from the harmonic modes at Γ. One soft mode can dominate that part in a cell.", "known_error": "These weren't themselves checked against measurements. In 356 oxide cells both constants were a median 2% above those of a method in VASP, whose static constant erred by about 25% against measured oxides. That one was 1.6 to 1.8 times too high for five of nine films with much La or Zr, and only 0.4 to 0.6 of the four highest measured constants, those of Nb₂O₅, SrTa₂O₆, LaLuO₃ and a bismuth borate.", "electronic_dielectric_constant": 2.4, "static_dielectric_constant": 4.83, "mean_born_charges_e": {"Mg": 2.04, "N": -1.95, "O": -1.67, "Si": 3.17}}, "run_times": ["r²SCAN+rVV10 relaxation, perturbation theory with a field and Allen–Feldman sums in our DFT code (96 atoms): 232 s on 16 vCPUs (AMD EPYC)."]}